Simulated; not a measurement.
{"formula": "Ca2AlMoO6", "space_group": "P2_1/c", "property": "band gap and magnetic moments under pressure", "method": {"name": "r²SCAN+U (U = 2.7 eV on Mo), from cells of slightly less and more volume with the shape and atoms relaxed, at 0 K", "program": "dft", "known_error": "In our tests of r²SCAN on nine mostly stiff crystals without moments, the gap's dE/d ln V was on average 1.0 eV from the measured one and its dE/dP 7 meV per GPa, though a soft crystal's error per GPa can be many times that, and those tests say nothing of a magnet's slopes."}, "notes": ["The remaining notes are on the crystal's structure and ground state.", "The gap in r²SCAN+U may be too narrow, but a U on Mo or W can also open a gap in a crystal that is really a metal.", "r²SCAN+U can choose the wrong magnetic order, or give one to a crystal that really has none.", "A U can give moments to a compound with one d electron that really has none, as it does the metal SrVO₃, and VO₂, whose ions really pair."], "caution": "Some of these results are doubtful; see the notes after them.", "structure": {"cell": {"a": 5.328, "b": 5.372, "c": 9.264, "beta": 124.63}, "sites": [["Ca", "4e", 0.2402, 0.0378, 0.7467], ["Al", "2a", 0, 0, 0], ["Mo", "2d", 0.5, 0, 0.5], ["O", "4e", 0.1635, 0.2191, 0.4603], ["O", "4e", 0.2566, 0.7148, 0.4651], ["O", "4e", 0.3144, 0.0164, 0.2427]], "relaxed_in": "r²SCAN+U (U = 2.7 eV on Mo)", "starting_structure": "a calculated one from the Alexandria database"}, "values": {"gap_slope_with_pressure_meV_per_GPa": -6.9, "gap_slope_with_log_volume_eV": 1.3, "least_direct_gap_slope_with_log_volume_eV": 0.41, "log_moment_slope_with_log_volume": 0.29, "hydrostatic_bulk_modulus_GPa": 188}, "ground_state": {"method": "r²SCAN+U", "program": "dft", "energy_above_hull_meV_per_atom": 8, "band_gap_eV": 1.09, "magnetic_order": "ferromagnetic"}, "notes_on_the_results": {"notes": ["With 2% less and more volume (steps of 0.02 in ln V), and the shape and atoms relaxed, in the same magnetic order, the pressure changes by +3.93 and −3.60 GPa, which is a bulk modulus of 188 GPa. Each 1% of volume changes a by 0.34%, b by 0.33% and c by 0.36%, and the angles too.", "The r²SCAN+U gap changes by −26 meV when squeezed and by +26 meV when stretched, so dE/d ln V is 1.30 eV and dE/dP is −6.9 meV per GPa.", "The least direct gap changes by −7 meV when squeezed and by +10 meV when stretched, so its dE/d ln V is 0.41 eV and its dE/dP is −2.2 meV per GPa.", "The integral of the spin density's size, which is 0.12 μB per atom, changes by −0.57% when squeezed and by +0.59% when stretched, so d ln m/d ln V is 0.29. The net moment doesn't change.", "A slope of under 1 eV in the volume is within the method's error, so even its sign is unsure."]}, "run_times": {"this_property": ["r²SCAN+U relaxation in a fixed cell, 7 runs (20 atoms, 200 k-points, spin-polarised): from 23 s (1 step) to 64 s (6 steps) on 16 vCPUs (AMD EPYC), summing to 6.0 min.", "r²SCAN+U single point with band energies, 3 runs (20 atoms, 200 k-points, spin-polarised): from 23 s to 31 s (both of those: bands at 73 k-points) on 16 vCPUs (AMD EPYC), summing to 85 s.", "Together these used 2.0 vCPU-hours."]}}